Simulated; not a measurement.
{"formula": "VW3(PO4)6", "space_group": "P1", "property": "refractive index and optical absorption", "method": {"name": "r²SCAN+U by independent particles, moved to HSE06's gap, without excitons, local fields, phonons or spin–orbit coupling", "program": "dft", "known_error": "We have no test on magnets, and in our tests on 54 other crystals with direct gaps over 1.2 eV, it missed the refractive index measured below the gap by 3% on average."}, "notes": ["Those differ slightly, which adds to the error of any difference between the runs, and can by itself fail a check.", "In a magnet one shift for all transitions is crude, and those within an ion's own shell, which colour many such crystals, are missing. If p, d or f levels of W form a band edge, spin–orbit coupling mixes them, which can brighten a weak or forbidden transition, though not one that parity forbids.", "Spin–orbit coupling, which is left out, may change the gap and this spectrum.", "The onsets share the error of HSE06's gap. In our tests on 44 magnetic insulators of 3d metals, HSE06 missed the measured gap, mostly an edge of absorption, by 0.7 eV on average, and was usually too wide.", "Coordinates of k are in the reciprocal axes of the conventional cell.", "The remaining notes are on the crystal's structure and ground state.", "The gap in r²SCAN+U may be too narrow, but a U on Mo or W can also open a gap in a crystal that is really a metal.", "The magnetic orders were compared without spin–orbit coupling, which is strong on W, and can change which is lowest.", "r²SCAN+U can choose the wrong magnetic order, or give one to a crystal that really has none.", "With a U, an order of the d orbitals can distort a crystal far more than it really does."], "caution": "Some of these results are doubtful; see the notes after them.", "structure": {"cell": {"a": 8.567, "b": 8.569, "c": 8.826, "alpha": 61.15, "beta": 89.96, "gamma": 60.05}, "sites": [["V", "1a", 0, 0, 0], ["W", "1a", 0.2885, 0.4285, 0.8613], ["W", "1a", 0.4982, 0.9923, 0.5044], ["W", "1a", 0.7822, 0.437, 0.352], ["P", "1a", 0.1055, 0.5028, 0.1789], ["P", "1a", 0.1741, 0.9303, 0.684], ["P", "1a", 0.3916, 0.9291, 0.1793], ["P", "1a", 0.6177, 0.206, 0.6836], ["P", "1a", 0.6713, 0.2181, 0.1748], ["P", "1a", 0.8925, 0.4948, 0.6825], ["O", "1a", 0.0162, 0.1384, 0.5092], ["O", "1a", 0.0852, 0.4622, 0.7124], ["O", "1a", 0.111, 0.6828, 0.1583], ["O", "1a", 0.1375, 0.4848, 0.0111], ["O", "1a", 0.1663, 0.9378, 0.8491], ["O", "1a", 0.1753, 0.7435, 0.6982], ["O", "1a", 0.199, 0.972, 0.1435], ["O", "1a", 0.2591, 0.2854, 0.3512], ["O", "1a", 0.3648, 0.8993, 0.6519], ["O", "1a", 0.3998, 0.1167, 0.0337], ["O", "1a", 0.4512, 0.8893, 0.366], ["O", "1a", 0.4527, 0.3568, 0.7279], ["O", "1a", 0.4894, 0.3979, 0.0105], ["O", "1a", 0.5504, 0.0883, 0.6494], ["O", "1a", 0.5503, 0.7277, 0.188], ["O", "1a", 0.6228, 0.098, 0.3435], ["O", "1a", 0.6291, 0.3615, 0.5066], ["O", "1a", 0.7283, 0.3412, 0.2187], ["O", "1a", 0.7436, 0.7125, 0.6563], ["O", "1a", 0.7993, 0.0453, 0.8387], ["O", "1a", 0.8287, 0.0585, 0.1488], ["O", "1a", 0.8485, 0.5164, 0.4981], ["O", "1a", 0.8814, 0.3202, 0.8324], ["O", "1a", 0.9124, 0.5365, 0.1855]], "relaxed_in": "r²SCAN+U (U = 1 eV on V and 3 eV on W)", "starting_structure": "a calculated one from the Materials Project"}, "values": {"refractive_index_at_long_wavelengths": 1.88, "electronic_permittivity": 3.55, "refractive_index_at_589_nm": 1.97, "refractive_index_at_589_nm_by_polarisation": {"at 29° from b": 1.89, "at 58° from a": 1.95, "nearly perpendicular to the ab plane": 2.07}, "birefringence_at_long_wavelengths": 0.047, "birefringence_at_589_nm": 0.174, "abbe_number": null, "onset_of_direct_absorption_at_1_per_μm_eV": 1.63, "onset_above_band_gap_eV": 0.12, "onset_of_direct_absorption_at_10_per_μm_eV": 4.24, "direct_absorption_at_589_nm_per_μm": 4.3, "efficiency_of_an_ideal_solar_cell_0.5_μm_thick_by_direct_absorption_percent": 24.5}, "ground_state": {"method": "r²SCAN+U", "program": "dft", "energy_above_hull_meV_per_atom": 3, "magnetic_order": "ferromagnetic", "kind_of_order_is_decided_in_this_method": false}, "notes_on_the_results": {"notes": ["Every transition is moved up by 0.34 eV, which makes the least direct gap 1.58 eV, as in HSE06. The band gap in HSE06 is 1.52 eV, and without phonons nothing is absorbed between the two.", "The transition across r²SCAN+U's least direct gap, at the zone-boundary point k = (0, 0.5, 0), is weak: its Kane energy 2|p|²/m is 0.02 eV, as a mean over polarisations. The first transition at that point whose mean Kane energy is 1 eV or more lies 2.88 eV higher.", "The polarisations' onsets lie close together: their spread, from where one reaches 1 per μm to where all do, is 0.08 eV.", "Up to 9 eV, the mean ε₂, smoothed, has peaks of 1.1 at 2.2 eV and 2.7 at 5.1 eV.", "Light of 589 nm lies above the direct gap, so the index there is the real part of a complex one, which we haven't tested and which can change fast with the wavelength. The mean index doesn't rise from 656 nm to 486, where it is 2.05 and 1.78, so it has no Abbe number.", "Sunlight (AM1.5G) offers 28.4 mA/cm² above the band gap of 1.52 eV, of which a film 500 nm thick on a mirror, with no reflection at its front, absorbs 21.9 by direct transitions. With only the radiative loss of a perfect absorber with that gap, a film's efficiency would be 24.5%.", "HSE06 can hold up moments and open a false gap in a compound of a 4d or 5d metal that is really a metal, as many ruthenates and molybdates are.", "The remaining notes are on the crystal's structure and ground state.", "The crystal's relaxation began in space group R3 with 34 atoms in the primitive cell, and didn't keep that symmetry.", "The magnetic order is undecided, since an order that lay near or below parallel spins in rougher runs has no final run on this structure."]}, "run_times": {"this_property": ["HSE06 single point with band energies (34 atoms, 3×3×3 k-mesh, bands at 8 k-points, spin-polarised): 3.7 min on 32 vCPUs (AMD EPYC).", "PBEsol+U single point, 2 runs (34 atoms, 8 k-points, spin-polarised): 41 to 42 s each on 4 vCPUs (AMD EPYC).", "PBEsol+U search for the lowest filling of the orbitals (34 atoms, 8 k-points, spin-polarised, light settings): 8.8 min on 4 vCPUs (AMD EPYC).", "HSE06 single point with band energies (34 atoms, 3×3×3 k-mesh, bands at 8 k-points, spin-polarised): 18 min on 32 vCPUs (AMD EPYC).", "r²SCAN+U single point with independent-particle optics, 2 runs (34 atoms, 108 k-points, spin-polarised): 6.1 min (1 k-point for the optics, 64 empty bands) and 48 min (121 empty bands) on 16 vCPUs (AMD EPYC).", "Together these used 27 vCPU-hours."]}}